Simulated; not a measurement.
{"formula": "Bi3ScS6", "space_group": "R-3", "property": "Seebeck coefficient against doping and temperature", "of": {"carriers": "holes"}, "method": {"name": "Boltzmann equation at a constant relaxation time, on HSE06's bands with spin–orbit coupling, as our own script fitted them to its levels and r²SCAN's", "program": "The DFT code and BoltzTraP2 26.3.1", "known_error": "In our only tests with gaps over 1 eV in r²SCAN, on three oxides and TiCoSb, whose gaps reach 2.2 eV, it fell short of all 14 measured coefficients, typically by a third. Our checks add no k-points between the lines that a note describes, so a value can occasionally be off by several times what they show, above all where many bands cross near an edge, as in a supercell."}, "notes": ["Each mass is that of one parabolic band with as many holes and the same conductivity or Seebeck coefficient.", "The values without an axis are for grains of all orientations side by side.", "While one sign of carrier conducts, the coefficient depends on how the relaxation time changes with energy, and not on its length. The second set of values has scattering in proportion to the density of states, which in doped crystals missed measurements by more, nearly always falling short, and sometimes had the wrong sign.", "The highest power factor is sought among the dopings of 10¹⁷ to 10²¹ per cm³ that give the coefficient the carriers' own sign, and leave the Fermi level within 0.5 eV of the gap.", "Doping only moves the Fermi level in the static crystal's bands, which is crude at 10²¹ per cm³. Phonon drag and polarons are left out, and whether the crystal can be so doped or so heated isn't calculated.", "The remaining notes are on the crystal's structure and ground state.", "Without spin–orbit coupling, the gap in r²SCAN+rVV10 of a compound of Pb, Bi or Po can be far wider than the real one, as it is in PbTe and Bi₂Te₃.", "With spin–orbit coupling a gap in r²SCAN+rVV10 is usually too narrow, so it needn't be nearer the real one than the gap without."], "values": {"net_doping_per_cm3": [1e+18, 1e+19, 1e+20, 1e+21], "seebeck_coefficient_microvolt_per_K": {"300 K": [676, 478, 282, 99], "600 K": [742, 543, 345, 150], "900 K": [775, 577, 379, 181]}, "seebeck_coefficient_with_scattering_by_density_of_states_microvolt_per_K": {"300 K": [624, 426, 234, 67], "600 K": [708, 510, 313, 126], "900 K": [755, 557, 360, 168]}, "seebeck_coefficient_by_axis_microvolt_per_K": {"a": {"300 K": [680, 482, 287, 109], "600 K": [751, 552, 354, 160], "900 K": [784, 586, 387, 190]}, "c": {"300 K": [669, 470, 273, 82], "600 K": [725, 526, 328, 130], "900 K": [757, 559, 360, 162]}}, "conductivity_over_relaxation_time_1e18_per_ohm_m_s": {"300 K": [0.019, 0.19, 1.9, 16], "600 K": [0.014, 0.14, 1.4, 12], "900 K": [0.011, 0.11, 1.1, 10]}, "conductivity_over_relaxation_time_by_axis_1e18_per_ohm_m_s": {"a": {"300 K": [0.018, 0.18, 1.7, 15], "600 K": [0.014, 0.14, 1.4, 12], "900 K": [0.011, 0.11, 1.1, 10]}, "c": {"300 K": [0.022, 0.22, 2.2, 17], "600 K": [0.015, 0.15, 1.5, 12], "900 K": [0.011, 0.11, 1.1, 9.2]}}, "undoped_seebeck_coefficient_microvolt_per_K": {"900 K": 141}, "undoped_seebeck_coefficient_with_scattering_by_density_of_states_microvolt_per_K": {"900 K": -334}, "undoped_seebeck_coefficient_by_axis_microvolt_per_K": {"a": {"900 K": null}, "c": {"900 K": 280}}, "undoped_conductivity_over_relaxation_time_1e18_per_ohm_m_s": {"900 K": 0.00019}, "undoped_conductivity_over_relaxation_time_by_axis_1e18_per_ohm_m_s": {"a": {"900 K": 0.0002}, "c": {"900 K": 0.00016}}, "undoped_carriers_of_each_sign_per_cm3": {"900 K": 9100000000000000.0}, "fermi_level_below_the_valence_band_top_eV": {"300 K": [-0.14, -0.08, -0.02, 0.07], "600 K": [-0.34, -0.22, -0.1, 0.04], "900 K": [-0.56, -0.38, -0.2, 0.0]}, "conductivity_mass_in_electron_masses": {"300 K": [1.5, 1.5, 1.5, 1.8], "600 K": [2.0, 2.0, 2.0, 2.3], "900 K": [2.5, 2.5, 2.5, 2.8]}, "seebeck_mass_in_electron_masses": {"300 K": [4.1, 4.1, 4.1, 3.6], "600 K": [3.4, 3.4, 3.4, 3.1], "900 K": [3.0, 3.0, 2.9, 2.7]}, "highest_power_factor_over_relaxation_time_1e10_W_per_m_K2_s": {"300 K": 20, "600 K": 29, "900 K": 33}, "doping_at_that_power_factor_per_cm3": {"300 K": 4e+20, "600 K": 7e+20, "900 K": 9e+20}, "seebeck_coefficient_at_that_power_factor_microvolt_per_K": {"300 K": 169, "600 K": 185, "900 K": 191}, "gap_of_these_bands_eV": 1.78}, "structure": {"cell": {"a": 11.742, "c": 13.084}, "sites": [["Bi", "18f", 0.0562, 0.2656, 0.1986], ["Sc", "3a", 0, 0, 0], ["Sc", "3b", 0, 0, 0.5], ["S", "18f", 0.0297, 0.1985, 0.3957], ["S", "18f", 0.0323, 0.1896, 0.8828]], "relaxed_in": "r²SCAN+rVV10", "starting_structure": "a calculated one from the Alexandria database"}, "ground_state": {"method": "r²SCAN+rVV10", "program": "dft", "energy_above_hull_meV_per_atom": 62, "magnetic_order": "none"}, "notes_on_the_results": {"notes": ["The bands are r²SCAN's, corrected by a fit to HSE06's own levels at 34 k-points. Near the edges the fit misses a point that is left out of it by about 5 meV, on average.", "The bands have a gap of 1.78 eV, against a gap of 1.45 eV in r²SCAN with spin–orbit coupling.", "Within 0.3 eV of their top, the valence bands have maxima at a point near k = (0.02, 0.17, 0.54) (6 valleys), at a point near k = (0, 0, 0.5) (2 valleys, 0.09 eV lower), at a point near k = (0.48, −0.31, 0.54) (6 valleys, 0.10 eV lower) and at a point near k = (0.33, 0.1, 0.42) (3 valleys, 0.26 eV lower). Here k is in the reciprocal axes of the conventional cell. Valleys with a barrier of under 15 meV between them count as one. Where two bands cross, the interpolation can make the crossing look like a valley.", "The sums count the calculated bands' states within 1.2 eV of the band edges, with BoltzTraP2's limit on the Fermi function's argument (fd._FD_XMAX) set to 60. For the second set, our script finds the mean squared velocity at each energy in bins of 0.005 meV, on up to eight randomly shifted k-meshes.", "BoltzTraP2 interpolated the bands from 2,647 k-points that symmetry leaves distinct, and misses further points near the edges by about 1 meV. The crystal's lattice planes lie up to 8.0 Å apart, so each k-point near a band edge was put on a line of 16 across the zone, at right angles to those planes. As a check, the sums were repeated with lines of half as many, with other random shifts. That changes the given tables of Seebeck coefficients and conductivities by 5% or less, with a coefficient's size taken as at least 86 μV/K and at most 500. Any that it changes by over 5%, or doesn't give, is null, as is an axis's coefficient wherever its conductivity is. So is any mass or power factor that rests on one, or itself changes by over 10%, or whose best doping isn't settled.", "The undoped values hang on the gap, and the coefficient above all on the assumption that electrons and holes have the same relaxation time. At 900 K the two sets disagree even in its sign, so the bands alone don't settle it. At 900 K they hold only for a perfect crystal, since a real one's defects can outnumber so few carriers. At 300 and 600 K so few carriers cross the gap that they aren't given."]}, "run_times": {"this_property": ["r²SCAN single point, 2 runs (20 atoms): 5 s (3×3×3 k-mesh) and 9 s (81 k-points) on 4 vCPUs (AMD EPYC 9R45).", "r²SCAN single point with band energies (20 atoms, 3×3×3 k-mesh, bands at 48 k-points): 3 s on one H100 GPU.", "r²SCAN single point with band energies, 2 runs (20 atoms, 3×3×3 k-mesh): 13 s (bands at 19 k-points) and 81 s (bands at 31 k-points) on 4 vCPUs (AMD EPYC).", "r²SCAN+SOC single point with band energies, 39 runs (20 atoms, 3×3×3 k-mesh): from 12 s (bands at 15 k-points) to 5.9 min (bands at 77 k-points) on 16 vCPUs, summing to 1.8 h.", "Gaussian-process model of a hybrid's correction to the bands, 3 runs: 2 to 3 s each on 4 vCPUs (Intel Xeon), summing to 8 s.", "HSE06+SOC single point with band energies, 3 runs (20 atoms, 2×2×2 k-mesh, light settings): from 1.8 min to 2.1 min (both of those: bands at 9 k-points) on 32 vCPUs (AMD EPYC), summing to 5.8 min.", "BoltzTraP2, band interpolation and Boltzmann transport, 2 runs (20 atoms, 16 bands): 37 s (1,227 irreducible k-points) and 91 s (2,647 irreducible k-points) on 4 vCPUs (Intel Xeon).", "BoltzTraP2, band interpolation and search for valleys (20 atoms, 16 bands, 204 irreducible k-points): 4 s on 4 vCPUs (Intel Xeon).", "Together these used 33 vCPU-hours and 3 s of an H100."]}}